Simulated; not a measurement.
{"formula": "Na2In2GeSe6", "space_group": "Cc", "property": "relaxed structure and ground state", "method": {"name": "PBE+D3", "program": "dft", "in_general": "The crystal is relaxed with density functional theory in a plane-wave PAW code, using PBE+D3, with spin. That is PBE, a GGA functional, with the D3(BJ) correction for dispersion forces. DFT starts from a learned potential's guess (PET-MAD or PET-OMat) where that lies near the starting structure, and from the starting structure too where the guess goes far. A few collinear magnetic orders are tried wherever a moment survives, and the relaxation keeps the starting symmetry unless such an order lowers it. All this is at 0 K, for perfectly ordered crystals, without zero-point energy, spin–orbit coupling or a Hubbard U."}, "structure": {"cell": {"a": 12.758, "b": 8.004, "c": 12.794, "beta": 109.3}, "sites": [["Na", "4a", 0, 0.0789, 0], ["Na", "4a", 0.2165, 0.3166, 0.6672], ["In", "4a", 0.0323, 0.4204, 0.3123], ["In", "4a", 0.3444, 0.0685, 0.0063], ["Ge", "4a", 0.2864, 0.2284, 0.2542], ["Se", "4a", 0.0151, 0.2741, 0.486], ["Se", "4a", 0.2035, 0.008, 0.8057], ["Se", "4a", 0.2069, 0.269, 0.0607], ["Se", "4a", 0.2478, 0.462, 0.3515], ["Se", "4a", 0.4086, 0.2029, 0.6238], ["Se", "4a", 0.4819, 0.2404, 0.295]], "relaxed_in": "PBE+D3", "starting_structure": "a measured one from the Crystallography Open Database", "before_relaxation": {"space_group": "Cc", "cell": {"a": 12.707, "b": 8.116, "c": 12.76, "beta": 108.7}, "sites": [["Na", "4a", 0, 0.0736, 0], ["Na", "4a", 0.2173, 0.317, 0.6601], ["In", "4a", 0.0325, 0.4233, 0.3082], ["In", "4a", 0.3487, 0.0663, 0.0032], ["Ge", "4a", 0.2877, 0.2244, 0.2525], ["Se", "4a", 0.0147, 0.2762, 0.4789], ["Se", "4a", 0.208, 0.006, 0.8069], ["Se", "4a", 0.2128, 0.2582, 0.0606], ["Se", "4a", 0.2452, 0.4588, 0.341], ["Se", "4a", 0.4122, 0.1953, 0.6214], ["Se", "4a", 0.4817, 0.2344, 0.2987]]}}, "values": {"volume_Å3_per_atom": 28.02, "density_g_per_cm3": 4.43, "formation_energy_eV_per_atom": -0.667, "band_gap_eV": 1.33, "least_direct_gap_eV": 1.36, "magnetic_order": "none"}, "measured": ["Measured at an unlisted temperature: a = 12.707 Å, b = 8.116 Å, c = 12.760 Å and β = 108.70° (Zhou et al., Dalton Transactions, 2016; COD 7038848). The relaxed volume is 1.1% smaller. In the measured cell, the relaxed fractional coordinates put every atom within 0.11 Å of its measured place."], "notes_on_the_results": {"notes": ["Relaxed Na₂In₂GeSe₆: space group Cc, 22 atoms in the primitive cell, 28.02 Å³ per atom, 4.43 g/cm³", "Neighbours: Na1 has 5 Se at 2.84 to 3.17 Å [distorted NaSe₅ trigonal bipyramid]. Na2 has 5 Se (4 at 2.84 to 3.08 and 1 at 3.57 Å) [1 more Se at 3.88 Å]. In1 and In2 have 4 Se at 2.59 to 2.65 Å [InSe₄ tetrahedron, angles 94 to 120°]. Ge has 4 Se (1 at 2.36, 2 at 2.37 and 1 at 2.39 Å) [GeSe₄ tetrahedron, angles 104 to 120°]. Se1 and Se5 have 2 In at 2.59 to 2.61 Å and 2 Na at 2.84 to 2.86 Å. Se2 and Se6 have 1 Ge at 2.36 to 2.37 Å, 1 In at 2.63 to 2.65 Å and 1 Na at 2.94 to 3.08 Å. Se3 has 1 Ge at 2.37 Å, 1 In at 2.64 Å and 2 Na at 2.92 and 3.57 Å. Se4 has 1 Ge at 2.39 Å, 1 In at 2.65 Å and 2 Na at 2.87 and 3.17 Å. The shortest In–Ge distance is 3.71 Å, Na–Ge 3.75 Å and In–In 3.98 Å.", "DFT ends in this structure both from the starting structure and from a learned potential's guess.", "Formation energy: −0.667 eV per atom, from bcc Na (space group Im-3m), fcc In (space group Fm-3m, not its usual form), Ge (space group Fd-3m) and trigonal Se (space group P3_121).", "Magnetism: no moments survive from a start with parallel spins.", "Band gap (PBE+D3): 1.33 eV, indirect, from a point near k = (0, 0.25, 0) to Γ. At their nearest, the two edges' k-points lie 0.20 Å⁻¹ apart. The least direct gap is 1.36 eV, at Γ. Here k is in the reciprocal axes of the conventional cell."]}, "run_times": {"this_calculation": ["The learned potential PET-MAD, first guess at the structure, which DFT may not use (22 atoms): 12 s on 4 vCPUs (AMD EPYC).", "PBE+D3 single point, 3 runs (22 atoms): from 38 s to 39 s (both of those: 18 k-points, spin-polarised) on 4 vCPUs (AMD EPYC), summing to 1.9 min.", "PBE+D3 relaxation, 2 runs (22 atoms): 18 s (18 k-points, 8 steps) and 24 s (15 k-points, 6 steps) on 16 vCPUs.", "PBE+D3 single point with band energies (22 atoms, 18 k-points, bands at 50 k-points): 23 s on 16 vCPUs (AMD EPYC).", "PBE+D3 single point with band energies (22 atoms, 18 k-points, bands at 14 k-points): 30 s on 4 vCPUs (AMD EPYC).", "s-dftd3, D3 dispersion energies at several volumes (22 atoms): 1 s on 4 vCPUs (Intel Xeon).", "Together these used 28 vCPU-minutes."]}}